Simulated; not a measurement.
{"formula": "Y2CuPdO6", "space_group": "P2_1/c", "property": "magnetic ground state among collinear orders", "method": {"name": "r²SCAN", "program": "dft", "known_error": "On insulators without a U in our tests, it told rightly whether a magnet has a net moment or is an antiferromagnet in 124 of 135, missed measured ordered moments by 0.4 μB on average, and gave an order to 9 of 22 that really have none. Its competing phases and elements may have used any of our builds. Put on one zero, their energies agreed within 0.13 meV per atom in nine of ten, but about one magnetic run in fifty ended in another state."}, "notes": ["The moments are spins alone, and a site's is that within a sphere whose radius is about 0.4 of its atom's shortest bond.", "A label such as O1 counts that element's sites, in the structure's order.", "r²SCAN binds monovalent Cu in oxides too weakly against divalent Cu and the metal, by about 0.1 eV for each Cu atom in our test against measurement. So it makes Cu₂O unstable against CuO and Cu, though the real one is stable."], "caution": "Some of these results are doubtful; see the notes after them.", "values": {"magnetic_order": "ferromagnetic", "kind_of_order_is_decided_in_this_method": true, "net_moment_μB_per_formula_unit": 1.0, "magnetisation_T": 0.1, "site_moments_μB": {"Cu": 0.63, "O1": 0.09, "O3": 0.05}, "list_of_orders": [{"order": "parallel spins", "energy_meV_per_magnetic_atom": 0}, {"order": "spins opposed in all of the Cu–Cu pairs at 5.31 Å, half at 5.37 Å and none at 7.35 Å", "energy_meV_per_magnetic_atom": 2.9}, {"order": "spins opposed in half of the Cu–Cu pairs at 5.31 Å, 1/4 at 5.37 Å and none at 7.35 Å", "energy_meV_per_magnetic_atom": 4.2}, {"order": "spins opposed in none of the Cu–Cu pairs at 5.31 Å, half at 5.37 Å and all at 7.35 Å", "energy_meV_per_magnetic_atom": 4.9}]}, "structure": {"cell": {"a": 5.313, "b": 5.798, "c": 9.044, "beta": 125.6}, "sites": [["Y", "4e", 0.2726, 0.0825, 0.7503], ["Cu", "2a", 0, 0, 0], ["Pd", "2d", 0.5, 0, 0.5], ["O", "4e", 0.1242, 0.0451, 0.2445], ["O", "4e", 0.2427, 0.684, 0.0562], ["O", "4e", 0.3775, 0.1957, 0.0549]], "relaxed_in": "r²SCAN", "starting_structure": "a calculated one from the Alexandria database"}, "ground_state": {"method": "r²SCAN", "program": "dft", "energy_above_hull_meV_per_atom": 45}, "notes_on_the_results": {"notes": ["By their coarse meshes of k-points, the list's energies can be several meV off.", "In a separate calculation of its elastic constants at 0 K, a strain lowered the structure's energy, so it came out mechanically unstable. These values are for it undistorted.", "This is the lowest state found from 12 collinear starts. The list's distances and energies, per Cu, are from rougher runs with fewer k-points, on the structure relaxed from parallel spins. With the full k-points, and relaxed only where that promised a gain, the best other state lies 2.9 meV per Cu higher. The list leaves out further states, from +5.0 up.", "Without a U, the gap in r²SCAN of a compound with moments on an open d shell can be several times too narrow."]}}